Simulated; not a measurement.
{"formula": "FePS", "space_group": "P2_1/c", "property": "elastic stiffness", "method": {"name": "r²SCAN, from the stresses under strains of about 1% with the atoms relaxed, at 0 K", "program": "dft", "known_error": "In our tests of r²SCAN on semiconductors and insulators without moments, the bulk modulus was typically 6% from the measured one (167 crystals), and the shear modulus 4%, mostly too high (57)."}, "notes": ["The constants are the independent ones, in Voigt's notation, with x along a and y in the plane of a and b.", "The first three moduli are a polycrystal's, as Hill's means of Reuss's and Voigt's bounds, and they give the sound speeds and the Debye temperature. The hydrostatic bulk modulus is a single crystal's, in the limit of zero pressure. The minimum conductivity is Cahill's estimate of what vibrations alone would carry in the same solid fully disordered, at high temperature, and isn't the crystal's.", "An elastically stable crystal can still have unstable vibrations."], "caution": "The crystal's structure or ground state is in some doubt; see the notes after the results.", "structure": {"cell": {"a": 5.5, "b": 5.489, "c": 5.544, "beta": 111.11}, "sites": [["Fe", "4e", 0.2235, 0.0008, 0.2075], ["P", "4e", 0.3524, 0.6264, 0.1266], ["S", "4e", 0.1596, 0.1255, 0.8162]], "relaxed_in": "r²SCAN", "starting_structure": "a calculated one from the Materials Project"}, "values": {"bulk_modulus_GPa": 170, "shear_modulus_GPa": 150, "young_modulus_GPa": 349, "poisson_ratio": 0.16, "elastically_stable": true, "elastic_constants_GPa": {"C11": 385, "C12": 54.1, "C13": 59.7, "C22": 441, "C23": 43.4, "C33": 397, "C44": 140, "C55": 124, "C66": 152, "C15": 18.0, "C25": -16.2, "C35": -35.0, "C46": -24.8}, "density_g_per_cm3": 5.06, "hydrostatic_bulk_modulus_GPa": 169, "bulk_modulus_bounds_GPa": [169, 171], "shear_modulus_bounds_GPa": [147, 154], "universal_anisotropy_index": 0.26, "bulk_over_shear_modulus": 1.13, "young_moduli_along_x_y_z_GPa": [365, 428, 374], "linear_compressibilities_along_x_y_z_per_TPa": [2.0, 1.84, 2.07], "longitudinal_sound_speed_km_per_s": 8.56, "transverse_sound_speed_km_per_s": 5.45, "mean_sound_speed_km_per_s": 6.0, "debye_temperature_K": 759, "minimum_lattice_thermal_conductivity_W_per_m_K": 2.0}, "measured": ["Measured: density 4.84 g/cm³ (arsenopyrite type, 298 K, X-ray density)."], "ground_state": {"method": "r²SCAN", "program": "dft", "energy_above_hull_meV_per_atom": 37, "magnetic_order": "none"}, "notes_on_the_results": {"notes": ["The remaining notes are on the crystal's structure and ground state.", "The crystal lies 37 meV per atom above another structure of this formula, one from our own calculations in space group P2_1/c too but with its atoms arranged differently.", "At its size, the gap in r²SCAN is typically 20 to 40% too narrow, by our tests, and can be under half the real one."]}, "run_times": {"this_property": ["r²SCAN relaxation in a fixed cell for the elastic constants, 8 runs (12 atoms, 352 k-points): from 18 s (5 steps) to 26 s (4 steps) on 16 vCPUs (AMD EPYC), summing to 3.0 min."]}}